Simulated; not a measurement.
{"formula": "BaLa3Cr3TiO12", "space_group": "Pmmm", "property": "Bader charges", "method": {"name": "r²SCAN+U (U = 1 eV on Cr and 1.4 eV on Ti), with Bader's analysis of the density", "program": "our DFT code", "known_error": "In our tests on over 100 crystals, our DFT code's and VASP's mean charges of an element differed by 0.01 e in the median, and by about 0.3 e at most, in perchlorates, where our DFT code's match a calculation with all the electrons."}, "notes": ["A Bader charge is not an oxidation state: in a salt it's usually smaller, and in an alloy it also counts how the atoms share the space.", "Our own script averages the atoms' charges, and gives any maximum of the density on a bond between two like atoms of a non-metal or metalloid to those atoms.", "The remaining notes are on the crystal's structure and ground state.", "In our tests on oxides, the gap in r²SCAN with a U missed measured ones by 0.5 eV on average, and was about as often too wide as too narrow.", "r²SCAN+U can choose the wrong magnetic order, or give one to a crystal that really has none."], "values": {"mean_charges_e": {"Ba": 1.56, "La": 2.16, "Cr": 1.87, "Ti": 2.35, "O": -1.33}, "mean_basin_volumes_Å3": {"Ba": 20.0, "La": 17.6, "Cr": 7.1, "Ti": 6.5, "O": 11.5}}, "structure": {"cell": {"a": 3.905, "b": 5.549, "c": 11.009}, "sites": [["Ba", "1a", 0, 0, 0], ["La", "1c", 0, 0, 0.5], ["La", "2r", 0, 0.5, 0.2565], ["Cr", "1h", 0.5, 0.5, 0.5], ["Cr", "2s", 0.5, 0, 0.2521], ["Ti", "1f", 0.5, 0.5, 0], ["O", "1e", 0, 0.5, 0], ["O", "1g", 0, 0.5, 0.5], ["O", "2q", 0, 0, 0.2608], ["O", "4v", 0.5, 0.2508, 0.376], ["O", "4v", 0.5, 0.2628, 0.1303]], "relaxed_in": "r²SCAN+U (U = 1 eV on Cr and 1.4 eV on Ti)", "starting_structure": "a calculated one from the Materials Project"}, "ground_state": {"method": "r²SCAN+U", "program": "our DFT code", "energy_above_hull_meV_per_atom": 26, "magnetic_order": "antiferromagnetic"}, "run_times": {"this_property": ["Our DFT code, r²SCAN+U single point with Bader charges (40 atoms, 105 k-points, spin-polarised): 46 s on 16 vCPUs (AMD EPYC)."]}}